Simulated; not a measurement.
{"formula": "KSb", "space_group": "P2_1/c", "property": "relaxed structure and ground state", "method": {"name": "PBEsol", "program": "VASP 6.6.1", "in_general": "The crystal is relaxed with density functional theory in VASP, a plane-wave PAW code, using PBEsol, a GGA functional, with spin. DFT starts from a learned potential's guess (PET-MAD or PET-OMat) where that lies near the starting structure, and from the starting structure too where the guess goes far. A few collinear magnetic orders are tried wherever a moment survives, and the relaxation keeps the starting symmetry unless such an order lowers it. All this is at 0 K, for perfectly ordered crystals, without zero-point energy, spin–orbit coupling, a Hubbard U or long-range dispersion forces. VASP gives the energies, forces and stresses, and our own optimiser moves the atoms and the cell, with the stress corrected for the finite cutoff."}, "values": {"volume_Å3_per_atom": 37.27, "density_g_per_cm3": 3.58, "formation_energy_eV_per_atom": -0.421, "band_gap_eV": 0.69, "least_direct_gap_eV": 0.71, "magnetic_order": "none"}, "structure": {"cell": {"a": 7.126, "b": 6.942, "c": 13.296, "beta": 114.97}, "sites": [["K", "4e", 0.2202, 0.0996, 0.3305], ["K", "4e", 0.2417, 0.6672, 0.5338], ["Sb", "4e", 0.318, 0.1667, 0.6218], ["Sb", "4e", 0.3213, 0.5995, 0.2873]], "relaxed_in": "PBEsol", "starting_structure": "a measured one from the Crystallography Open Database", "before_relaxation": {"space_group": "P2_1/c", "cell": {"a": 7.156, "b": 6.917, "c": 13.355, "beta": 115.17}, "sites": [["K", "4e", 0.2189, 0.101, 0.3318], ["K", "4e", 0.2395, 0.6668, 0.5317], ["Sb", "4e", 0.3191, 0.1662, 0.6231], ["Sb", "4e", 0.3222, 0.6009, 0.2865]]}}, "measured": ["Measured at an unlisted temperature: a = 7.156 Å, b = 6.917 Å, c = 13.355 Å and β = 115.17° (Zeitschrift für Kristallographie 155, 307, 1981; COD 8103558). The relaxed volume is 0.3% smaller. In the measured cell, the relaxed fractional coordinates put every atom within 0.03 Å of its measured place."], "notes_on_the_results": {"notes": ["Relaxed KSb: space group P2_1/c, 16 atoms in the primitive cell, 37.27 Å³ per atom, 3.58 g/cm³", "Neighbours: K1 has 6 Sb at 3.50 to 3.66 Å and 2 K at 3.84 and 4.00 Å [1 more Sb at 4.18 Å]. K2 has 6 Sb at 3.54 to 3.81 Å and 3 K (1 at 3.84, 1 at 3.93 and 1 at 4.00 Å) [1 more Sb at 4.32 Å]. Sb1 has 2 Sb at 2.84 and 2.87 Å (109° apart) and 6 K at 3.53 to 3.81 Å [1 more K at 4.32 Å]. Sb2 has 2 Sb at 2.84 and 2.87 Å (114° apart) and 6 K at 3.50 to 3.64 Å [1 more K at 4.18 Å].", "Formation energy: −0.421 eV per atom, from bcc K (space group Im-3m) and rhombohedral Sb (space group R-3m).", "Magnetism: no moments survive from a start with parallel spins.", "Band gap (PBEsol): 0.69 eV, indirect, from a point near k = (0.14, 0, 0.3) to a point near k = (0.25, 0, −0.06). At their nearest, the two edges' k-points lie 0.17 Å⁻¹ apart. The least direct gap is 0.71 eV, at a point near k = (0.23, 0, −0.02). Here k is in the reciprocal axes of the conventional cell."]}, "run_times": {"this_calculation": ["VASP, PBEsol single point (16 atoms, 12 k-points, spin-polarised, light settings): 54 s on 32 vCPUs (Intel Xeon).", "The learned potential PET-OMat, finite-difference Hessian to precondition DFT's relaxation, 2 runs (16 atoms): 15 to 16 s each on 4 vCPUs (AMD EPYC).", "VASP, PBEsol relaxation, 2 runs (16 atoms): 3.7 min (18 k-points, 5 steps) and 5.1 min (36 k-points, 3 steps) on 32 vCPUs.", "VASP, PBEsol single point with band energies (16 atoms, 36 k-points, bands at 146 k-points): 16 min on 32 vCPUs (AMD EPYC).", "Together these used 14 vCPU-hours."]}}